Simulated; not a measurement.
{"formula": "SrNb2V2O11", "space_group": "Cm", "property": "Seebeck coefficient against doping and temperature", "of": {"carriers": "holes"}, "method": {"name": "Boltzmann equation at a constant relaxation time, on r²SCAN's bands with spin–orbit coupling", "program": "The DFT code and BoltzTraP2 26.3.1", "known_error": "In our only tests with gaps over 1 eV in r²SCAN, on three oxides and TiCoSb, whose gaps reach 2.2 eV, it fell short of all 14 measured coefficients, typically by a third. Our checks add no k-points between the lines that a note describes, so a value can occasionally be off by several times what they show, above all where many bands cross near an edge, as in a supercell."}, "notes": ["Each mass is that of one parabolic band with as many holes and the same conductivity or Seebeck coefficient.", "While one sign of carrier conducts, the coefficient depends on how the relaxation time changes with energy, and not on its length. The second set of values has scattering in proportion to the density of states, which in doped crystals missed measurements by more, nearly always falling short, and sometimes had the wrong sign.", "Doping only moves the Fermi level in the static crystal's bands, which is crude at 10²¹ per cm³. Phonon drag and polarons are left out, and whether the crystal can be so doped or so heated isn't calculated.", "The remaining notes are on the crystal's structure and ground state.", "In our tests on thirteen oxides of pentavalent V, the gap in r²SCAN was from 13% narrower than the measured one to 30% wider, and more often wider."], "caution": "Some of these results are doubtful; see the notes after them.", "structure": {"cell": {"a": 9.526, "b": 5.552, "c": 9.504, "beta": 109.22}, "sites": [["Sr", "2a", 0, 0, 0], ["Nb", "2a", 0.0863, 0, 0.3896], ["Nb", "2a", 0.8271, 0, 0.6116], ["V", "2a", 0.3659, 0, 0.185], ["V", "2a", 0.5735, 0, 0.8157], ["O", "2a", 0.2326, 0, 0.2714], ["O", "2a", 0.2718, 0, 1.0063], ["O", "2a", 0.5986, 0, -0.0057], ["O", "2a", 0.7466, 0, 0.7896], ["O", "2a", 0.9269, 0, 0.4687], ["O", "4b", 0.192, 0.2505, 0.5164], ["O", "4b", 0.4745, 0.2593, 0.2262], ["O", "4b", 0.4743, 0.2592, 0.7445]], "relaxed_in": "r²SCAN", "starting_structure": "a calculated one from the Open Quantum Materials Database"}, "values": {"net_doping_per_cm3": [1e+18, 1e+19, 1e+20, 1e+21], "seebeck_coefficient_microvolt_per_K": {"300 K": [660, 462, 267, 112], "600 K": [767, 568, 372, 190], "900 K": [823, 625, 427, 236]}, "seebeck_coefficient_with_scattering_by_density_of_states_microvolt_per_K": {"300 K": [614, 416, 218, 37], "600 K": [696, 498, 300, 118], "900 K": [758, 559, 362, 175]}, "seebeck_coefficient_by_axis_microvolt_per_K": {"best conducting": {"300 K": [669, 471, 276, 114], "600 K": [762, 564, 367, 179], "900 K": [810, 612, 414, 220]}, "second": {"300 K": [637, 439, 242, 89], "600 K": [762, 564, 369, 200], "900 K": [838, 639, 442, 256]}, "third": {"300 K": [743, 546, 363, 207], "600 K": [852, 653, 455, 253], "900 K": [879, 681, 482, 281]}}, "conductivity_over_relaxation_time_1e18_per_ohm_m_s": {"300 K": [0.0088, 0.088, 0.87, 7.3], "600 K": [0.0067, 0.067, 0.66, 6.0], "900 K": [0.0054, 0.054, 0.54, 5.1]}, "conductivity_over_relaxation_time_by_axis_1e18_per_ohm_m_s": {"best conducting": {"300 K": [0.017, 0.17, 1.7, 15], "600 K": [0.013, 0.13, 1.3, 12], "900 K": [0.01, 0.1, 1.0, 9.3]}, "second": {"300 K": [0.0091, 0.09, 0.87, 5.6], "600 K": [0.0059, 0.059, 0.58, 5.0], "900 K": [0.0049, 0.049, 0.49, 4.6]}, "third": {"300 K": [0.00061, 0.0061, 0.062, 0.98], "600 K": [0.001, 0.01, 0.1, 1.2], "900 K": [0.0011, 0.011, 0.12, 1.2]}}, "fermi_level_below_the_valence_band_top_eV": {"300 K": [-0.14, -0.08, -0.02, 0.08], "600 K": [-0.34, -0.22, -0.1, 0.04], "900 K": [-0.57, -0.39, -0.21, -0.02]}, "conductivity_mass_in_electron_masses": {"300 K": [3.2, 3.2, 3.2, 3.9], "600 K": [4.2, 4.2, 4.3, 4.7], "900 K": [5.2, 5.2, 5.2, 5.6]}, "seebeck_mass_in_electron_masses": {"300 K": [3.6, 3.6, 3.6, 4.1], "600 K": [4.1, 4.2, 4.2, 4.4], "900 K": [4.3, 4.3, 4.3, 4.3]}, "highest_power_factor_over_relaxation_time_1e10_W_per_m_K2_s": {"300 K": 9.1, "600 K": 21, "900 K": 28}, "doping_at_that_power_factor_per_cm3": {"300 K": 1e+21, "600 K": 1e+21, "900 K": 1e+21}, "seebeck_coefficient_at_that_power_factor_microvolt_per_K": {"300 K": 112, "600 K": 190, "900 K": 236}, "gap_of_these_bands_eV": 2.71}, "ground_state": {"method": "r²SCAN", "program": "dft", "energy_above_hull_meV_per_atom": 0, "magnetic_order": "none"}, "notes_on_the_results": {"notes": ["The bands have a gap of 2.71 eV, against a gap of 2.73 eV without spin–orbit coupling.", "Within 0.3 eV of their top, the valence bands have maxima at Γ (one valley), at the zone-boundary point k = (0, 0, 0.5) (one valley, 0.12 eV lower), at the zone-boundary point k = (0.5, 0.5, −0.5) (2 valleys, 0.13 eV lower), at Γ (one valley, 0.20 eV lower) and further off at other points. Here k is in the reciprocal axes of the conventional cell. Valleys with a barrier of under 15 meV between them count as one. Where two bands cross, the interpolation can make the crossing look like a valley.", "The sums count the calculated bands' states within 1.2 eV of the band edges, with BoltzTraP2's limit on the Fermi function's argument (fd._FD_XMAX) set to 60. For the second set, our script finds the mean squared velocity at each energy in bins of 0.005 meV, on up to eight randomly shifted k-meshes.", "BoltzTraP2 interpolated the bands from 361 k-points that symmetry leaves distinct, and misses further points near the edges by about 1 meV. The crystal's lattice planes lie up to 9.0 Å apart, so each k-point near a band edge was put on a line of 12 across the zone, at right angles to those planes. As a check, the sums were repeated with lines of half as many, and with a Fourier series that is smoother from one line to the next, each time with other random shifts. That changes the given tables of Seebeck coefficients and conductivities by 2% or less, with a coefficient's size taken as at least 86 μV/K and at most 500.", "The values without an axis are for grains of all orientations side by side. In so low a symmetry the axes are the conductivity's principal ones, which are found anew at each doping and temperature. It can conduct under 5% as well along the third as it does at best, so the coefficient there is of little use.", "The highest power factor is sought among the dopings of 10¹⁷ to 10²¹ per cm³ that give the coefficient the carriers' own sign, and leave the Fermi level within 0.5 eV of the gap. At 300, 600 and 900 K it is still rising at one of those limits."]}, "run_times": {"this_property": ["r²SCAN+SOC single point with band energies, 4 runs (16 atoms, 32 k-points): from 36 s (bands at 57 k-points) to 2.5 min (bands at 131 k-points) on 16 vCPUs, summing to 5.1 min.", "BoltzTraP2, band interpolation and Boltzmann transport, 3 runs (16 atoms, 30 bands): from 29 s (184 irreducible k-points) to 34 s (361 irreducible k-points) on 4 vCPUs (AMD EPYC), summing to 95 s.", "BoltzTraP2, band interpolation and search for valleys (16 atoms, 30 bands, 104 irreducible k-points): 3 s on 4 vCPUs (AMD EPYC).", "Together these used 88 vCPU-minutes."]}}